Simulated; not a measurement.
{"formula": "SrGa3Sn", "space_group": "Imm2", "property": "Mössbauer parameters", "of": {"nucleus": "119Sn"}, "method": {"name": "r²SCAN", "program": "dft", "known_error": "In our tests its isomer shifts missed 27 measured ones by 0.12 mm/s on average, and its splittings were typically a quarter off, and too large for tin(II)."}, "notes": ["The parameters are for atoms at rest. Velocities are for the γ ray of 23.87 keV. The splitting has the sign of eQVzz, for the excited level's tabulated quadrupole moment Q of −132 mb (Stone, IAEA, INDC(NDS)-0833, 2021).", "The isomer shift is against CaSnO₃ or SnO₂, from the density at the nucleus by a straight line that is fitted to the measured shifts of 27 sites. How well it ranks similar crystals hasn't been tested.", "Spin–orbit coupling is left out, which can move the gradients at and beside Sn. In our tests it moved some heavy elements' by next to nothing, and Bi's in Bi₂Se₃ by over half.", "The remaining notes are on the crystal's structure and ground state.", "r²SCAN puts grey tin, the reference for Sn, about 0.1 eV per atom too far below white tin, the metal (against the real difference in Mehl et al., arXiv:2010.07168). So a metal's formation energy can be about 0.1 eV too high for each Sn atom, as our fit to measured intermetallics also finds, with a wide scatter. That changes its energy above the hull only where elemental Sn is a competing phase."], "values": {"sites": {"Sn": {"isomer_shift_mm_per_s": 1.89, "quadrupole_splitting_mm_per_s": -0.27, "Vzz_1e21_V_per_m2": 3.23, "asymmetry": 0.14, "Vzz_axis": "along b"}}}, "structure": {"cell": {"a": 4.559, "b": 4.924, "c": 10.602}, "sites": [["Sr", "2a", 0, 0, 0], ["Ga", "2a", 0, 0, 0.3645], ["Ga", "2b", 0, 0.5, 0.2664], ["Ga", "2b", 0, 0.5, 0.7503], ["Sn", "2a", 0, 0, 0.6185]], "relaxed_in": "r²SCAN", "starting_structure": "a calculated one from the Alexandria database"}, "ground_state": {"method": "r²SCAN", "program": "dft", "energy_above_hull_meV_per_atom": 58, "magnetic_order": "none"}, "notes_on_the_results": {"notes": ["By Löwdin's projections, Sn's valence shell holds 1.20 s and 2.70 p electrons, of which the p orbital along the axis of Vzz holds 0.89 electrons, and the two across it 0.90 each on average. These counts move charge from anions to cations, so they compare only between sites with like neighbours, and to about 0.03 electron. In our tests an imbalance of under 0.2 electron followed the gradient poorly. In a few test crystals an s electron was worth about +3.6 mm/s of shift, and a p electron −0.4."]}, "run_times": {"this_property": ["r²SCAN single point with electric field gradients (5 atoms, 3,456 k-points): 25 s on 16 vCPUs (AMD EPYC).", "r²SCAN single point with electric field gradients (5 atoms, 1,600 k-points): 44 s on 4 vCPUs (Intel Xeon).", "r²SCAN single point (5 atoms, 864 k-points): 44 s on 4 vCPUs (Intel Xeon).", "Together these used 13 vCPU-minutes."]}}